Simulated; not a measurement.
{"formula": "NdVGe3", "space_group": "P6_3/mmc", "property": "phonon-limited electrical resistivity", "method": {"name": "An attempt at harmonic phonons and their coupling to each spin's electrons by linear response in PBEsol, without spin–orbit coupling", "program": "our DFT code", "known_error": "It leaves out magnons and disorder of the spins, and in our tests it gave 0.24 to 0.79 times the measured resistivities of seven magnets that are ordered at 300 K, and Fe's current a polarisation of 21%, against 77% measured in a film (arXiv:2412.20531), but no crystal in those tests has 4f moments."}, "notes": ["It's in PBEsol since we don't run r²SCAN's linear response on magnets.", "The remaining notes are on the crystal's structure and ground state.", "Nd is calculated as trivalent, with its 4f electrons held in the core, so their moment and levels are left out. Its PAW file is pslibrary's, regenerated with an added f projector that was set by agreement with VASP.", "r²SCAN can give a metal moments that are too large, or that the real one lacks, and can choose the wrong order."], "structure": {"cell": {"a": 6.216, "c": 5.746}, "sites": [["Nd", "2c", "1/3", "2/3", 0.25], ["V", "2a", 0, 0, 0], ["Ge", "6h", 0.8029, 0.6058, 0.25]], "relaxed_in": "r²SCAN", "starting_structure": "a calculated one from the Materials Project"}, "values": {"resistivity_300K_microohm_cm": null}, "ground_state": {"method": "r²SCAN", "program": "our DFT code", "energy_above_hull_meV_per_atom": 0, "magnetic_order_without_4f_moments": "antiferromagnetic"}, "notes_on_the_results": {"notes": ["No value is given. PBEsol loses its moments, so the response would be of another state than the ground state's. Either state may be the real one."]}, "run_times": {"this_property": ["Our DFT code, PBEsol single point, 3 runs (10 atoms): from 9 s (576 k-points) to 64 s (576 k-points, spin-polarised) on 4 vCPUs (AMD EPYC), summing to 90 s.", "Our DFT code, PBEsol relaxation (10 atoms, 252 k-points, spin-polarised, 6 steps): 62 s on 16 vCPUs (AMD EPYC).", "Together these used 23 vCPU-minutes."]}}